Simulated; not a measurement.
{"property": "migration barrier of a dopant or an impurity", "host": "Al2O3", "host_structure": "corundum", "guest": "Hf", "defect": "interstitial Hf", "charge": 4, "unpaired_electrons": 0, "choice_of_charge": "A rough first look in r²SCAN tried the charges +4, +3 and +2. This one was taken as the lowest of those over part of the gap. It needn't be the stable one at a given Fermi level.", "definition": "The highest point of the lowest path that was found on which the guest can travel without end in at least one direction, counted from the defect's lowest form (a form is a relaxed local minimum), at a fixed charge and spin. As for diffusion in equilibrium, the path needn't pass through that form, though a guest that starts there has to get out of it first. The guest may take a host atom's site while that atom stays beside it (within 3.3 Å for the lowest form, unless the path has a lower one, and about 4.7 Å on the way, or 0.3 Å more in the larger cell). It leaves out the energy to form the defect, and any trapping at others.", "method": "Plane-wave PAW DFT in our DFT code, on the host's r²SCAN lattice, with the supercell fixed and all atoms free. Forms were relaxed from many starts and joined by climbing-image elastic bands, in r²SCAN at 420 eV, in 80 sites with one mean-value k-point. The search then went on from its low forms and hops in 270 sites with the Γ point. In all it took 189 relaxations and 150 bands in r²SCAN. r²SCAN's barrier is from single points on the deciding structures, at 520 eV with one mean-value k-point. HSE06's adds to each of those the change from r²SCAN to HSE06 in the 80-site cell, where both relaxed the forms and the bands. HSE06 had no search of its own. The barrier has no spin polarisation. Single points at 420 eV, with the searches' k-points, then tested the lowest form and the highest saddle against r²SCAN's triplet and, if that lay under 2.5 eV above, against a start with opposite spins. Warnings about magnetism can come from those. A charged cell has a uniform background, and no correction, which would nearly cancel in a barrier. There is no zero-point, thermal, spin–orbit or added dispersion term.", "known_errors": "Against measured barriers of interstitials, r²SCAN missed 13 in covalent semiconductors, mostly silicon, by 0.11 eV on average (at worst 0.75 too low); 5 of H, Li and He in TiO₂, SnO₂ and In₂O₃ by 0.42 eV on average (at worst 1.15 too low); and 10 loosely measured ones, most in nitrides, by 0.43 eV on average (at worst 1.15 too low). HSE06 did about as well. None was of a halogen or in HfO₂, ZrO₂ or Al₂O₃, and a measured barrier can include trapping or be along a harder direction. The search can miss a lower form or path. A second one, with other random starts and twice the effort, moved 3 of 97 barriers by over 0.1 eV. VASP, on the same structures, came within 0.02 eV of 18 r²SCAN barriers of closed-shell defects in hosts with a gap, on average, and 0.11 at worst.", "doubts": ["Some of these results are doubtful; see the notes after them."], "migration_barrier_eV": {"r2SCAN": 4.3, "HSE06": 4.23}, "r2SCAN_barrier_is_for_travel": "in all three dimensions", "directions": {"about": "These are r²SCAN's as relaxed, and those by extent count from form A. Directions and planes are in the conventional cell, and stand for their equivalents, which together may span more dimensions than one path does. All but the lowest had a lighter search, and so are upper bounds.", "r2SCAN_barriers_by_extent_of_travel_eV": {"in all three dimensions": 4.3}, "if_it_never_rests_on_a_host_site": {"r2SCAN_barrier_eV": 4.82, "from_a_form_whose_r2SCAN_energy_is_eV": 0.57, "which_is": "Hf 0.7 Å from a site of Al, with a displaced Al atom 2.6 Å from it. Nearest to the guest are 3 O at 1.90 Å and 3 O at 2.25 Å."}}, "path": {"about": "Structures and energies here are r²SCAN's as relaxed, before the final single points, and energies count from form A. A letter stands for all of a form's copies by symmetry, and a hop may be taken either way. Up to five of the lowest forms are listed, with those on the path. Other atoms than those named may lie well off their sites.", "forms": {"A": {"r2SCAN_energy_eV": 0.0, "is": "Hf on a site of Al, with a displaced Al atom 3.0 Å from it. Nearest to the guest are 6 O at 1.92 to 2.26 Å."}, "B": {"r2SCAN_energy_eV": 0.46, "is": "Hf on a site of Al, with a displaced Al atom 3.0 Å from it. Nearest to the guest are 6 O at 1.94 to 2.16 Å."}, "C": {"r2SCAN_energy_eV": 0.57, "is": "Hf 0.7 Å from a site of Al, with a displaced Al atom 2.6 Å from it. Nearest to the guest are 3 O at 1.90 Å and 3 O at 2.25 Å."}, "D": {"r2SCAN_energy_eV": 0.94, "is": "Hf on a site of Al, with a displaced Al atom 2.9 Å from it. Nearest to the guest are 6 O at 1.92 to 2.28 Å."}, "E": {"r2SCAN_energy_eV": 1.05, "is": "Hf on a site of Al, with a displaced Al atom 2.9 Å from it. Nearest to the guest are 6 O at 1.89 to 2.24 Å."}, "F": {"r2SCAN_energy_eV": 2.0, "is": "Hf 0.8 Å from a site of Al, with a displaced Al atom 2.6 Å from it. Nearest to the guest are 3 O at 1.88 to 1.96 Å and 3 O at 2.16 to 2.27 Å."}, "G": {"r2SCAN_energy_eV": 2.63, "is": "Hf 0.5 Å from a site of Al, with a displaced Al atom 2.5 Å from it. Nearest to the guest are 6 O at 1.90 to 2.23 Å."}}, "hops": [{"hop": 1, "between": ["B", "A"], "largest_moves": "Al by 1.4 Å", "r2SCAN_energies_along_it_eV": [0.46, 0.94, 0.69, 0.21, 0.0]}, {"hop": 2, "between": ["F", "B"], "largest_moves": "Al by 2.7 Å and Hf by 0.6 Å", "r2SCAN_energies_along_it_eV": [2.0, 2.47, 3.35, 3.76, 3.48, 3.2, 2.12, 0.84, 0.46]}, {"hop": 3, "between": ["F", "C"], "largest_moves": "Al by 1.5 Å", "r2SCAN_energies_along_it_eV": [2.0, 2.3, 1.88, 0.96, 0.57]}, {"hop": 4, "between": ["C", "G"], "largest_moves": "Al by 1.6 Å, Al by 1.1 Å and Hf by 0.5 Å", "r2SCAN_energies_along_it_eV": [0.57, 1.08, 1.69, 2.44, 3.11, 2.86, 2.63]}, {"hop": 5, "between": ["G", "G"], "largest_moves": "Hf by 2.2 Å", "r2SCAN_energies_along_it_eV": [2.63, 3.2, 4.3, 3.49, 2.82, 2.63], "is_the_highest": true}], "a_sequence_of_hops_that_repeats": [1, 2, 3, 4, 5, 4, 4, 5, 4, 3, 2, 1], "at_the_highest_saddle": "Nearest to the guest are 2 O at 1.88 Å and 4 O at 2.12 to 2.24 Å."}, "r2SCAN_as_relaxed_by_sites_in_the_supercell_eV": {"80": 4.57, "270": 4.3, "80, for the larger cell's form and saddle": 4.57}, "structures": {"about": "The cells are the host's r²SCAN ones. The atoms are those within 4.5 Å of the guest, in Å from it, as r²SCAN relaxed them. The saddle needn't lie beside the lowest form.", "space_group": "R-3c (167)", "conventional_cell_ang": [[4.759, 0.0, 0.0], [-2.379, 4.121, 0.0], [0.0, 0.0, 12.995]], "supercell_ang": [[-7.138, -12.364, 0.0], [-7.138, 12.364, 0.0], [0.0, -8.242, -12.995]], "lowest_form": ["Hf 0.00 0.00 0.00", "O 0.91 -1.51 0.75", "O 0.65 1.71 0.75", "O -1.90 0.16 0.73", "O 1.36 0.05 -1.52", "O -0.89 -1.19 -1.51", "O -1.00 1.45 -1.43", "Al 2.40 -1.40 -0.65", "Al -0.08 0.02 -2.91", "Al -2.55 1.49 -0.38", "Al -2.56 -1.41 -0.67", "Al -0.06 2.96 -0.64", "O 2.95 -0.05 0.67", "O -1.75 -2.49 0.69", "Al 2.34 1.47 1.60", "O 1.52 0.18 2.82", "Al -0.12 -2.77 1.61", "O -0.84 -1.37 2.81", "O -1.72 2.76 0.68", "Al 2.31 -1.35 2.07", "O -1.00 1.49 2.93", "O 1.54 -2.79 -1.46", "Al -2.52 1.49 1.96", "Al -2.54 -1.34 2.08", "Al -0.04 2.88 2.12", "Al -0.11 -2.73 -2.34", "Al 2.30 1.47 -2.34", "O -3.29 0.16 -1.44", "O 1.54 2.92 -1.46", "Al -0.09 0.07 3.75", "Al -2.49 1.45 -2.70", "O 0.63 -1.45 -3.64", "O 0.78 1.45 -3.61", "O 3.05 -2.59 0.69", "O -1.73 0.18 -3.71", "O 1.34 -2.69 2.90", "O -3.94 -1.29 0.69", "O 0.57 4.11 0.71", "O 1.58 2.72 2.90", "O 0.62 -4.19 0.71", "O 3.19 2.83 0.71", "O -3.21 0.16 2.96", "O -4.05 1.51 0.69", "O 3.92 1.33 -1.46", "O 3.96 -1.20 -1.48", "O -1.04 -4.04 -1.45"], "highest_saddle": ["Hf 0.00 0.00 0.00", "O -0.43 -0.79 -1.65", "O 0.50 0.90 1.58", "O 0.41 -1.79 1.05", "O -1.80 -0.51 1.07", "O -0.37 1.85 -1.09", "O 1.86 0.60 -1.09", "Al -1.25 0.89 2.16", "Al 1.31 -0.79 -2.19", "Al 1.38 -0.56 2.54", "Al -1.31 0.66 -2.56", "O -2.64 0.66 -1.26", "O 2.69 -0.58 1.23", "Al -1.17 -2.08 1.96", "O 1.96 -2.15 -1.23", "Al 1.22 2.16 -1.98", "O -1.91 2.24 1.20", "Al -1.31 -2.24 -2.07", "O -0.45 -0.58 3.28", "Al 1.37 2.33 2.03", "O 0.51 0.67 -3.32", "Al 1.21 -3.30 0.19", "Al -1.15 3.36 -0.23", "Al -3.53 -0.58 -0.34", "O -0.24 -3.40 -1.16", "Al 3.56 0.66 0.30", "O 0.29 3.49 1.12", "O -2.82 -2.12 -1.10", "O 2.88 2.21 1.07", "O 0.49 -2.03 -3.41", "O -0.43 2.12 3.37", "O -1.93 -0.84 -3.43", "O 1.99 0.93 3.40", "O -1.89 -3.48 1.05", "O 1.94 3.56 -1.08", "O -2.71 0.79 3.22", "O 2.77 -0.70 -3.26", "O -4.20 0.62 1.07", "O 2.13 -2.01 3.28", "Al -3.64 -0.67 2.42", "O 4.26 -0.54 -1.11", "O -2.08 2.10 -3.31", "Al 1.28 -3.50 -2.48", "Al 3.69 0.75 -2.45"]}, "notes_on_the_results": {"doubts": ["1 of the search's elastic bands or relaxations gave no result, which could hide a lower path."]}, "warnings_in_any_run_including_those_set_aside": {"cutoff_below_recommended": "The cutoff of 420 eV is below the recommended 500 eV.", "changed_orbitals": "An atom's p, d or f electrons moved to other orbitals or atoms between two SCF runs.", "neb_electronic_states": "The barrier may be based on energies from two different electronic states.", "neb_end_point": "The first end point is at least 1.521 eV higher than another geometry on the same side of the energy maximum, so the barrier from this end point is underestimated."}, "run_times": ["a first look at one charge, with several r²SCAN relaxations side by side, in our DFT code (81 atoms): 189 s on 16 vCPUs (AMD EPYC).", "a stretch of the search, which is many r²SCAN relaxations and elastic bands, in our DFT code, 3 runs (81 to 271 atoms): 287 to 6,057 s each on 16 vCPUs (AMD EPYC).", "r²SCAN single point, in our DFT code, 2 runs (81 atoms): 12 to 21 s each on 16 vCPUs (AMD EPYC).", "r²SCAN single point, at the higher cutoff and on the finer mesh, in our DFT code, 2 runs (271 atoms): 46 to 57 s each on 16 vCPUs (AMD EPYC).", "relaxations in r²SCAN and then in HSE06, in our DFT code (81 atoms): 48 s on 16 vCPUs (AMD EPYC).", "elastic bands in r²SCAN and then in HSE06, with their ends' relaxations, in our DFT code (81 atoms): 187 s on 16 vCPUs (AMD EPYC).", "HSE06 single point, in our DFT code (81 atoms): 28 s on 16 vCPUs (AMD EPYC).", "r²SCAN single points that test a closed shell against spin-polarised states, in our DFT code, 3 runs (81 to 271 atoms): 28 to 170 s each on 16 vCPUs (AMD EPYC)."]}